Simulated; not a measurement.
{"formula": "Cu3TaTeSe2S", "space_group": "Cm", "property": "orbital make-up of the electronic states", "method": {"name": "r²SCAN, with Löwdin's projections of the states", "program": "our DFT code", "known_error": "In our tests on 61 crystals, our DFT code and VASP agreed within 0.05 eV on a centre and 1 point on a share nine times in ten, but another choice of orbitals often changes a share by 10 to 60% of itself, and typically moves a centre by 0.1 eV, or by 0.3 for an early metal's d and 0.7 for a metal's p."}, "notes": ["Our DFT code projects the states on free atoms' orbitals, made orthogonal by Löwdin's method, and our own script averages over energy, so counts and shares are approximate.", "A shell's centre is the mean energy of the middle 80% of its filled states, over all its element's atoms, and its marks are the means around their 10% and 90% points. Its count includes its share of the bonds, so a formally empty shell has one too.", "Energies are from the valence-band top, and states are counted down to −12 eV, or −17 for Ta 5d, Te 5s, Te 5p, Se 4p and S 3p. A shell may have gaps between its marks, so its centre is a mean and needn't be a level. Weight in a distant band can pull a mark far out, and the centre too.", "The shares of the highest filled and the lowest empty state are means over any states that are degenerate with them. Those within 0.3 eV can differ, since a flatter band nearby can outweigh that state.", "The rest of the states lies in shells that aren't named, such as most elements' outer s, or in no orbital, as between the atoms. Most metals' empty p shells aren't projected on, so their neighbours' counts and shares take in part of that weight.", "These states are calculated without spin–orbit coupling, which would split Se 4p, Ta 5d and Te 5p.", "The remaining notes are on the crystal's structure and ground state.", "r²SCAN puts Cu's and Ag's filled d levels too high, so such a compound's gap is typically 0.6 to 1.1 eV too narrow, and can close."], "structure": {"cell": {"a": 8.033, "b": 8.074, "c": 5.712, "beta": 92.48}, "sites": [["Cu", "2a", 0, 0, 0], ["Cu", "4b", 0.2443, 0.2432, 0.4933], ["Ta", "2a", 0.992, 0, 0.4983], ["Te", "2a", 0.7204, 0, 0.2189], ["Se", "4b", 0.4995, 0.2533, 0.7441], ["S", "2a", 0.2235, 0, 0.2729]], "relaxed_in": "r²SCAN", "starting_structure": "a calculated one from the Materials Project"}, "values": {"filled_shells": {"Cu 3d": {"electrons_per_atom": 9.7, "centre_eV": -2.31, "lower_mark_eV": -3.8, "upper_mark_eV": -1.2}, "Ta 5d": {"electrons_per_atom": 4.0, "centre_eV": -3.33, "lower_mark_eV": null, "upper_mark_eV": -1.2}, "Te 5s": {"electrons_per_atom": 1.8, "centre_eV": -11.27, "lower_mark_eV": -11.4, "upper_mark_eV": -6.8}, "Te 5p": {"electrons_per_atom": 4.4, "centre_eV": -2.77, "lower_mark_eV": -4.9, "upper_mark_eV": -0.6}, "Se 4p": {"electrons_per_atom": 4.6, "centre_eV": -3.43, "lower_mark_eV": -5.2, "upper_mark_eV": -0.9}, "S 3p": {"electrons_per_atom": 4.6, "centre_eV": -4.02, "lower_mark_eV": -5.5, "upper_mark_eV": -1.1}}, "shares_within_0.3_eV_of_the_valence_band_top_percent": {"Cu 3d": 35, "Se 4p": 27, "Te 5p": 22, "S 3p": 11, "Ta 5d": 1, "the rest": 3}, "shares_within_0.3_eV_of_the_conduction_band_bottom_percent": {"Ta 5d": 48, "Se 4p": 13, "Te 5p": 9, "Cu 3d": 8, "S 3p": 4, "Te 5s": 1, "the rest": 17}, "shares_of_the_highest_filled_state_percent": {"Se 4p": 38, "Cu 3d": 32, "Te 5p": 26, "S 3p": 1, "Ta 5d": 1, "the rest": 3}, "shares_of_the_lowest_empty_state_percent": {"Ta 5d": 51, "Se 4p": 13, "Cu 3d": 10, "Te 5p": 8, "S 3p": 4, "the rest": 13}}, "ground_state": {"method": "r²SCAN", "program": "our DFT code", "energy_above_hull_meV_per_atom": 0, "magnetic_order": "none"}, "notes_on_the_results": {"notes": ["Part of Ta 5d lies far down, among the s bands, which pull its lower mark down to −8.3 eV, so that isn't given as a value."]}, "run_times": {"this_property": ["Our DFT code, r²SCAN single point with density of states (8 atoms, 5×5×5 k-mesh, 10×10×10 k-mesh for the density of states): 39 s on 16 vCPUs (AMD EPYC)."]}}